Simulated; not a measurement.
{"formula": "TiV3O8", "space_group": "P1", "property": "electric field gradients and quadrupole couplings", "method": {"name": "r²SCAN+U (U = 1.4 eV on Ti and 1 eV on V)", "program": "dft", "known_error": "In our tests on 74 crystals, none a known magnet or with a U, 83 quadrupole couplings lay typically 10% from the measured ones, but small ones can be far off, and in four salts with nearly degenerate d orbitals Fe's Mössbauer splittings were mostly 1.6 to 3 times too large."}, "notes": ["The gradients are for atoms at rest. Vzz is the tensor's principal value of largest size. A coupling is the size of eQVzz/h, for the isotope's tabulated quadrupole moment Q (Stone, IAEA, INDC(NDS)-0833, 2021). A site's number counts its element's sites in the structure's order.", "The gradients are those of the magnetic state, whose order, uneven filling of the orbitals or slight distortion can give a site a gradient or an asymmetry that the structure's symmetry forbids. Where it makes a site's atoms differ, the largest is given. An NQR line leaves out the hyperfine field of that order, which would split it.", "The remaining notes are on the crystal's structure and ground state.", "r²SCAN+U can choose the wrong magnetic order, or give one to a crystal that really has none.", "A U can give moments to a compound with one d electron that really has none, as it does the metal SrVO₃, and VO₂, whose ions really pair.", "With a U, an order of the d orbitals can distort a crystal far more than it really does."], "caution": "Some of these results are doubtful; see the notes after them.", "structure": {"cell": {"a": 3.714, "b": 6.357, "c": 6.435, "alpha": 106.58, "beta": 90.34, "gamma": 106.38}, "sites": [["Ti", "1a", 0, 0, 0], ["V", "1a", 0.6229, 0.2362, 0.4536], ["V", "1a", 0.6591, 0.4167, 0.0373], ["V", "1a", 0.9659, 0.826, 0.4168], ["O", "1a", 0.0811, 0.1506, 0.379], ["O", "1a", 0.177, 0.3559, 0.0197], ["O", "1a", 0.459, 0.8956, 0.4206], ["O", "1a", 0.5468, 0.0936, 0.0658], ["O", "1a", 0.6798, 0.35, 0.7205], ["O", "1a", 0.7619, 0.5063, 0.3513], ["O", "1a", 0.8705, 0.7329, 0.0925], ["O", "1a", 0.9458, 0.8861, 0.72]], "relaxed_in": "r²SCAN+U (U = 1.4 eV on Ti and 1 eV on V)", "starting_structure": "a calculated one from the Materials Project"}, "values": {"sites": {"Ti": {"Vzz_1e21_V_per_m2": 2.48, "asymmetry": 0.72, "isotope": "49Ti", "quadrupole_coupling_size_MHz": 14.8, "highest_NQR_line_MHz": 3.0}, "V1": {"Vzz_1e21_V_per_m2": 7.37, "asymmetry": 0.24, "Vzz_axis": "towards a neighbouring O", "isotope": "51V", "quadrupole_coupling_size_MHz": 9.27, "highest_NQR_line_MHz": 1.97}, "V2": {"Vzz_1e21_V_per_m2": 6.35, "asymmetry": 0.27, "Vzz_axis": "at 12° to its shortest bond (to O)", "isotope": "51V", "quadrupole_coupling_size_MHz": 7.98, "highest_NQR_line_MHz": 1.7}, "V3": {"Vzz_1e21_V_per_m2": 7.35, "asymmetry": 0.46, "Vzz_axis": "towards a neighbouring O", "isotope": "51V", "quadrupole_coupling_size_MHz": 9.24, "highest_NQR_line_MHz": 1.94}, "O1": {"Vzz_1e21_V_per_m2": 3.46, "asymmetry": 0.4, "isotope": "17O", "quadrupole_coupling_size_MHz": 2.14, "highest_NQR_line_MHz": 0.625}, "O2": {"Vzz_1e21_V_per_m2": 2.48, "asymmetry": 0.8, "isotope": "17O", "quadrupole_coupling_size_MHz": 1.54, "highest_NQR_line_MHz": 0.419}, "O3": {"Vzz_1e21_V_per_m2": -3.0, "asymmetry": 0.74, "isotope": "17O", "quadrupole_coupling_size_MHz": 1.85, "highest_NQR_line_MHz": 0.512}, "O4": {"Vzz_1e21_V_per_m2": -2.67, "asymmetry": 0.25, "isotope": "17O", "quadrupole_coupling_size_MHz": 1.66, "highest_NQR_line_MHz": 0.491}, "O5": {"Vzz_1e21_V_per_m2": -1.62, "asymmetry": 0.87, "isotope": "17O", "quadrupole_coupling_size_MHz": 1.0, "highest_NQR_line_MHz": 0.271}, "O6": {"Vzz_1e21_V_per_m2": 2.2, "asymmetry": 0.89, "isotope": "17O", "quadrupole_coupling_size_MHz": 1.36, "highest_NQR_line_MHz": 0.367}, "O7": {"Vzz_1e21_V_per_m2": 2.19, "asymmetry": 0.39, "isotope": "17O", "quadrupole_coupling_size_MHz": 1.36, "highest_NQR_line_MHz": 0.395}, "O8": {"Vzz_1e21_V_per_m2": 2.06, "asymmetry": 0.37, "isotope": "17O", "quadrupole_coupling_size_MHz": 1.27, "highest_NQR_line_MHz": 0.373}}}, "ground_state": {"method": "r²SCAN+U", "program": "dft", "energy_above_hull_meV_per_atom": 22, "magnetic_order": "ferromagnetic", "kind_of_order_is_decided_in_this_method": false}, "notes_on_the_results": {"notes": ["By Löwdin's projections, V1's d orbitals hold 3.21 electrons, and dxy + dx²−y² − (dxz + dyz)/2 − dz² is +0.42, with z along the axis of Vzz; V2's d orbitals hold 3.16 electrons, and dxy + dx²−y² − (dxz + dyz)/2 − dz² is +0.47, with z along the axis of Vzz; V3's d orbitals hold 3.15 electrons, and dxy + dx²−y² − (dxz + dyz)/2 − dz² is +0.53, with z along the axis of Vzz. These counts move charge from anions to cations, so they compare only between sites with like neighbours, and to about 0.03 electron. A positive imbalance makes Vzz more positive, but uneven p orbitals, which aren't counted, often outweigh it.", "Where the asymmetry is near 1, Vzz's sign and axis say little.", "The remaining notes are on the crystal's structure and ground state.", "The crystal's relaxation began in space group Cm with 12 atoms in the primitive cell, and didn't keep that symmetry.", "The magnetic order is undecided, since the lowest states are too close to rank with confidence.", "The gap depends on the order: in r²SCAN+U and on the same k-points, another state, with opposed spins and no net moment, has a gap that is 0.24 eV wider.", "The electrons with a U may settle in several states, and this is the lowest that a search found in this cell."]}, "run_times": {"this_property": ["r²SCAN+U single point with electric field gradients (12 atoms, 360 k-points, spin-polarised): 65 s on 16 vCPUs (AMD EPYC).", "r²SCAN+U single point (12 atoms, 360 k-points, spin-polarised): 78 s on 16 vCPUs (AMD EPYC).", "Together these used 38 vCPU-minutes."]}}